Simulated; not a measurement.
{"formula": "Au3InSn", "space_group": "Pmmn", "property": "electric field gradients and quadrupole couplings", "method": {"name": "r²SCAN", "program": "dft", "known_error": "These runs use's own PAW data, which differ from the ground state's."}, "notes": ["The gradients are for atoms at rest. Vzz is the tensor's principal value of largest size. A coupling is the size of eQVzz/h, for the isotope's tabulated quadrupole moment Q (Stone, IAEA, INDC(NDS)-0833, 2021). A site's number counts its element's sites in the structure's order.", "Spin–orbit coupling is left out, which can move the gradients at and beside Au, In and Sn. In our tests it moved some heavy elements' by next to nothing, and Bi's in Bi₂Se₃ by over half."], "caution": "Some of these results are doubtful; see the notes after them.", "values": {"sites": {"Au1": {"Vzz_1e21_V_per_m2": -5.29, "asymmetry": 0.59, "Vzz_axis": "along b (towards a neighbouring Sn)", "isotope": "197Au", "quadrupole_coupling_size_MHz": 69.9, "highest_NQR_line_MHz": 36.9}, "Au2": {"Vzz_1e21_V_per_m2": -21.2, "asymmetry": 0.11, "Vzz_axis": "towards a neighbouring Au", "isotope": "197Au", "quadrupole_coupling_size_MHz": 281, "highest_NQR_line_MHz": 141}, "In": {"Vzz_1e21_V_per_m2": -8.11, "asymmetry": 0.05, "isotope": "115In", "quadrupole_coupling_size_MHz": 151, "highest_NQR_line_MHz": 25.2}, "Sn": {"Vzz_1e21_V_per_m2": -9.05, "asymmetry": 0.44}}}, "structure": {"origin_choice": 2, "cell": {"a": 3.899, "b": 5.632, "c": 9.681}, "sites": [["Au", "2a", 0.25, 0.25, 0.1194], ["Au", "4e", 0.25, 0.0026, 0.7027], ["In", "2a", 0.25, 0.25, 0.4531], ["Sn", "2b", 0.25, 0.75, 0.0937]], "relaxed_in": "r²SCAN", "starting_structure": "a calculated one from the Alexandria database"}, "ground_state": {"method": "r²SCAN", "program": "dft", "energy_above_hull_meV_per_atom": 26, "magnetic_order": "none"}, "notes_on_the_results": {"notes": ["By Löwdin's projections in the DFT code, Au1's d orbitals hold 9.66 electrons, and dxy + dx²−y² − (dxz + dyz)/2 − dz² is +0.03, with z along the axis of Vzz; Au2's d orbitals hold 9.68 electrons, and dxy + dx²−y² − (dxz + dyz)/2 − dz² is +0.01, with z along the axis of Vzz. These counts move charge from anions to cations, so they compare only between sites with like neighbours, and to about 0.03 electron. A positive imbalance makes Vzz more positive, but uneven p orbitals, which aren't counted, often outweigh it.", "The gradient at Au1 and Au2 is less sure than the known error says. Those of linear gold(I) were 11 to 38% too small, and those of square-planar gold(III) up to 1.9 mm/s off, most of all where the measured one is near zero.", "At In and Sn, a coarser mesh of k-points may change the gradient by up to a quarter, or by 0.04 × 10²¹ V/m² where it is small."]}, "run_times": {"this_property": ["r²SCAN single point with electric field gradients (10 atoms, 1,800 k-points): 62 s on 16 vCPUs (Intel Xeon).", "r²SCAN single point with electric field gradients on a coarser k-mesh as a check (10 atoms, 880 k-points): 50 s on 4 vCPUs (Intel Xeon).", "r²SCAN single point (10 atoms, 420 k-points): 46 s on 4 vCPUs (AMD EPYC).", "Together these used 23 vCPU-minutes."]}}